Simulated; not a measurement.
{"material": "perovskite SrTiO₃ with 1 Ba for Sr in 4 formula units, as a (001) film at −2% biaxial strain", "wanted": "its permittivity, soft modes and gap, as a capacitor's dielectric", "series": ["perovskite SrTiO₃ with n times 1 Ba for Sr, with its cations in a quasi-random order, as a (001) film at −2% biaxial strain: the share changes", "perovskite SrTiO₃ with 1 Ba for Sr in 4 formula units, as a (001) film under biaxial strain: the strain changes", "perovskite SrTiO₃ with 1 Ba for Sr in 4 formula units, as a (hkl) film at −2% biaxial strain: the film's plane changes", "perovskite SrTiO₃ with n times 1 Ba for Sr, in the lowest arrangement found, as a (001) film at −2% biaxial strain: the share changes"], "method": "Plane-wave PAW DFT in VASP 6.6.1 (a patched build, r10), at 0 K and without spin, in a neutral periodic cell, Sr₃BaTi₄O₁₂. It has a cutoff of 600 eV, mostly the GW potentials, a correction for Pulay stress, and 16 k-points, moved a quarter of a step off Γ. The learned potential PET-MAD searched for distortions from 33 shaken starts, and PBEsol relaxed its lowest minimum. Each functional relaxed the atoms and the lattice itself, and went on downhill wherever a vibration at Γ was unstable, alone or with a strain, whose stiffness was taken from the learned potential. So only distortions with this cell's period were tried. The film is a bulk cell with no surfaces, which can stretch and shear out of its plane. Its strain is counted from the stress-free cell's lattice in the same functional, made cubic at its own volume, and is positive in tension. Force constants are by central differences: along all 57 directions in PBEsol, and along the soft and polar ones (14 in r²SCAN+rVV10 and 15 in the LDA) in the others, with PBEsol's between the rest. Optical permittivities and Born charges are by perturbation theory, which VASP doesn't have for meta-GGAs. So each permittivity that is labelled r²SCAN+rVV10 has that functional's structure and forces, but PBEsol's optical part and Born charges on that structure. For fields of 1 MV/cm, the atoms are relaxed at fixed strain under the field's forces on their zero-field Born charges, with the symmetry that the field leaves. Gaps are on a finer mesh through Γ. A hybrid's is for the r²SCAN+rVV10 structure, as PBEsol's gap there plus the hybrid's change from it on a coarse mesh. The dielectric-dependent hybrid is PBE0 with its share of exact exchange set to 1 over PBEsol's mean optical permittivity there.", "definitions": "Permittivities are relative and at fixed strain, for one domain with classical ions at 0 K, and have no part from moving walls, hopping defects or carriers. a, b and c are the conventional axes of the ideal perovskite structure, as this cell deforms them. Where it shears them, values along a, b and c are along the three perpendicular directions that lie nearest to them. A mean is a third of the trace. A numerical range is for every force constant being 0.1 eV/Å² stiffer or softer, and a permittivity is given as over a value where a direction that carries a dipole is too flat to resolve. The permittivity between two fields is the change in electric displacement over the change in field, each applied to the relaxed cell. An axis's soft mode is the lowest transverse vibration that gives at least a tenth of the ions' permittivity along it, or else the one that gives most. Where several give about a tenth, a slight change in the forces can change which that is. Even with no strain, a film's plane can split equal vibrations, and so their share. A negative frequency is an imaginary one. A polar distortion is one that allows a polarisation which the ions on their ideal sites wouldn't, and may be only a dopant's off-centring. Shifts are from the nearest ideal sites, less the anions' mean shift. Their polarisation has no part from the electrons, and includes that of the atoms that move around a dopant or vacancy, which isn't ferroelectricity. Space groups hold within 0.012 Å, and coordinations are Hoppe's effective ones. A cell's framework is the bonds of the cations on Ti's sites, up to 1.3 times each one's mean length. The cell counts as its phase while it keeps most of the ideal framework's bonds, gains few others, and keeps roughly its shape, so it may be tilted, distorted, or rebuilt around a dopant.", "known_errors": ["Against measurements, where the first method is judged by marks that were set beforehand. In these checks alone, a cell with any polar distortion counts as having a 1/ε of 0, since none of the measured crystals is ferroelectric.", "1/ε of titanates and KTaO₃ at room temperature, in r²SCAN+rVV10, PBEsol and the LDA: 5 values are off by a mean 46%, 61% and 32%, or with signs −43%, −61% and −12% (mark 20%). That misses. Scored again afterwards, with each polar cell's own permittivity: 5 values are off by a mean 36%, 42% and 32%, or with signs −33%, −41% and −12%.", "1/ε of rutile, titanates and BaZrO₃ under 50 K, in r²SCAN+rVV10, PBEsol and the LDA: 6 values are off by a mean 32%, 49% and 31%, or with signs −27%, −49% and −2.7% (mark 20%). That misses.", "1/ε between undoped oxides or their axes, in r²SCAN+rVV10, PBEsol and the LDA: 20 changes are off by 23%, 24% and 26% of their mean size (mark 50%); the sign is right in 20, 20 and 20 of 20 (mark 80%). That passes. Scored again afterwards, with each polar cell's own permittivity: 20 changes are off by 24%, 26% and 26% of their mean size; the sign is right in 20, 19 and 20 of 20.", "1/ε with doping or alloying, in rutile, perovskites and MgO, where Al in rutile has only a sign, in r²SCAN+rVV10, PBEsol and the LDA: 7 changes are off by 132%, 122% and 136% of their mean size (mark 50%); the sign is right in 8, 5 and 7 of 10 (mark 80%). That misses. Scored again afterwards, with each polar cell's own permittivity: 7 changes are off by 62%, 72% and 63% of their mean size; the sign is right in 8, 6 and 7 of 10.", "Whether a crystal, alloy or strained film is ferroelectric when cold, in r²SCAN+rVV10, PBEsol and the LDA: it's right in 17, 15 and 17 of 19 (mark 80%). That passes.", "Anatase's soft mode under strain, with no measurement on strained rutile, in r²SCAN+rVV10, PBEsol and the LDA: 3 changes are off by 113%, 121% and 62% of their mean size (mark 50%); the sign is right in 3, 3 and 3 of 3 (mark 100%). That misses.", "SrTiO₃'s permittivity between ±1 MV/cm at room temperature, from a fit that is probably extrapolated, and which of two directions in rutile a field lowers more, in r²SCAN+rVV10, PBEsol and the LDA: 1 value is off by 39%, 54% and 17%, or with signs 39%, 54% and 17% (mark 30%); the sign is right in 1, 1 and 1 of 1 (mark 100%). That misses.", "Undoped oxides' soft modes at room temperature, in r²SCAN+rVV10, PBEsol and the LDA: 11 values are off by a mean 17%, 27% and 15%, or with signs −14%, −27% and −9% (mark 15%). That misses.", "Lattice constants from rutile to RuO₂, IrO₂ and SnO₂, in r²SCAN+rVV10, PBEsol and the LDA: 6 changes are off by 10%, 17% and 16% of their mean size (mark 20%); the sign is right in 6, 6 and 6 of 6 (mark 100%). That passes.", "Undoped oxides' lattice constants at room temperature, in r²SCAN+rVV10, PBEsol and the LDA: 12 values are off by a mean 0.2%, 0.3% and 1.2%, or with signs −0.2%, −0.3% and −1.2% (mark 0.5%). That passes.", "Undoped oxides' optical permittivity, which for the first method is PBEsol's on its structure, in r²SCAN+rVV10, PBEsol and the LDA: 7 values are off by a mean 15%, 16% and 15%, or with signs 15%, 16% and 15% (mark 10%). That misses.", "Undoped oxides' gaps, mostly optical ones, in HSE06, the dielectric-dependent hybrid, r²SCAN+rVV10, PBEsol and the LDA: 18 values are off by a mean 8%, 6%, 29%, 42% and 40%, or with signs −2.6%, 3.0%, −29%, −42% and −40% (mark 10%); 11 changes are off by 38%, 20%, 38%, 48% and 43% of their mean size (mark 50%); the sign is right in 10, 11, 10, 9 and 10 of 11 (mark 80%). That passes.", "Undoped SrTiO₃ is slightly ferroelectric here in r²SCAN+rVV10 and PBEsol, but not in the LDA, so a change that undoes this can raise its permittivity. The real crystal isn't polar even when cold, because of its ions' quantum motion, which is left out here.", "A ferroelectric cell's permittivity is that of one frozen domain. So a dopant or strain that makes it more polar can lower it here, and yet raise it at room temperature, by bringing the Curie point nearer. No such permittivity has a check against measurements.", "A finer k-mesh moved a soft mode's force constant by up to 0.1 eV/Å² in rutile, anatase and SrTiO₃, which is about 3% of a permittivity of 100, and 30% of one of 1,000. Equivalent axes can differ by as much. Four cases were repeated whole on finer meshes, which moved their gaps by under 1%.", "In the first 63 repeats in Quantum ESPRESSO, with other potentials, PBEsol's 1/ε differed by a median 3%. Soft crystals differed more: KTaO₃'s permittivity was about 330 here and 2,500 there, and BaO's 109 and 75.", "A doped cell is one arrangement, and not an average over them. So the arrangement, and the cell's shape, can decide the sign of a change, and of a trend with the share.", "The learned potential slightly favours polar forms. Of the first 135 cells that were searched again from another seed, two ended lower, by 1 and 4 meV per formula unit. "], "doubts": ["Some of these results are doubtful; see the notes after them."], "static_permittivity_normal_to_the_film": {"r²SCAN+rVV10": "over 37", "PBEsol": 49.2, "LDA": 59.0}, "static_permittivity_along_a_b_c": {"r²SCAN+rVV10": [96.5, 101, "over 37"], "PBEsol": [113, 146, 49.2], "LDA": [93.9, 110, 59.0]}, "mean_static_permittivity": {"r²SCAN+rVV10": 79.8, "PBEsol": 103, "LDA": 87.5}, "principal_static_permittivities": {"r²SCAN+rVV10": ["over 37", 96.5, 101], "PBEsol": [49.2, 113, 146], "LDA": [59.0, 93.9, 110]}, "optical_permittivity_along_a_b_c": {"PBEsol on the r²SCAN+rVV10 structure": [6.23, 6.22, 5.53], "PBEsol": [6.25, 6.2, 5.55], "LDA": [6.36, 6.31, 5.81]}, "normal to the film": {"static_permittivity's_numerical_range": {"r²SCAN+rVV10": [37.4, "no upper bound"], "PBEsol": [44.7, 59.8], "LDA": [56.5, 62.2]}, "permittivity_between_fields_of_±1_MV_per_cm": {"r²SCAN+rVV10": 43.1, "PBEsol": 51.3, "LDA": 63.9}, "polarisation_gained_in_each_field_uC_per_cm2": {"r²SCAN+rVV10": [4.37, 3.08], "PBEsol": [4.38, 4.53], "LDA": [6.44, 4.7]}, "energy_stored_in_each_field_J_per_cm3": {"r²SCAN+rVV10": [2.2, 1.5], "PBEsol": [2.21, 2.32], "LDA": [3.51, 2.29]}}, "soft_mode_along_a_b_c_per_cm": {"r²SCAN+rVV10": [146, 144, 17], "PBEsol": [142, 58, 60], "LDA": [160, 78, 95]}, "its_share_of_the_ions'_permittivity": {"r²SCAN+rVV10": [0.22, 0.25, 0.17], "PBEsol": [0.12, 0.3, 0.36], "LDA": [0.41, 0.2, 0.29]}, "the_cell's_lowest_and_highest_optical_vibration_per_cm": {"PBEsol": [58, 837]}, "gap_eV": {"r²SCAN+rVV10": 2.32, "PBEsol": 1.99, "LDA": 2.03, "HSE06": 3.45, "dielectric-dependent hybrid": 3.43}, "dielectric-dependent_hybrid's_share_of_exact_exchange": 0.167, "space_group": {"r²SCAN+rVV10": "Cmm2, with a polar distortion", "PBEsol": "Cmm2, with a polar distortion", "LDA": "Cmm2, with a polar distortion"}, "a_b_c_A": {"r²SCAN+rVV10": [3.846, 3.846, 4.019], "PBEsol": [3.839, 3.839, 4.015], "LDA": [3.802, 3.802, 3.962]}, "angles_deg": {"r²SCAN+rVV10": [90.0, 90.0, 90.0], "PBEsol": [90.0, 90.0, 90.0], "LDA": [90.0, 90.0, 90.0]}, "volume_per_formula_unit_A3": {"r²SCAN+rVV10": 59.45, "PBEsol": 59.18, "LDA": 57.26}, "mean_polar_shift_of_Ti_along_a_b_c_A": {"r²SCAN+rVV10": [0.0, 0.0, -0.151], "PBEsol": [0.0, 0.0, -0.152], "LDA": [0.0, 0.0, -0.115]}, "polarisation_of_the_ions'_shifts_by_formal_charges_uC_per_cm2": {"r²SCAN+rVV10": 22.7, "PBEsol": 22.8, "LDA": 17.3}, "mean_angle_at_the_anions_that_join_octahedra_deg": {"r²SCAN+rVV10": 174.0, "PBEsol": 172.4, "LDA": 171.8}, "saddles_that_it_left": {"PBEsol": ["P4mm, with a vibration of 41i per cm, for a gain of 0.80 meV per formula unit"]}, "as_a_film": {"normal_along_a_b_c": [0.0, 0.0, 1.0], "mean_stress_in_the_plane_GPa": {"r²SCAN+rVV10": -6.6, "PBEsol": -5.7, "LDA": -6.9}, "energy_over_the_stress-free_cell_meV_per_formula_unit": {"r²SCAN+rVV10": 45.7, "PBEsol": 40.0, "LDA": 49.8}}, "what_explains_them_in_r²SCAN+rVV10": {"by_element": {"Ba": {"mean_bond_A": 2.776, "shortest_bond_A": 2.721, "coordination": 11.8, "largest_shift_A": 0.09, "mean_PBEsol_born_charge_along_a_b_c_e": [2.76, 2.76, 2.8]}, "Sr": {"mean_bond_A": 2.741, "shortest_bond_A": 2.654, "coordination": 11.7, "largest_shift_A": 0.14, "mean_PBEsol_born_charge_along_a_b_c_e": [2.56, 2.56, 2.63]}, "Ti": {"mean_bond_A": 1.927, "shortest_bond_A": 1.839, "coordination": 5.6, "largest_shift_A": 0.18, "mean_PBEsol_born_charge_along_a_b_c_e": [7.18, 7.16, 5.72]}, "O": {"largest_shift_A": 0.05, "mean_PBEsol_born_charge_along_a_b_c_e": [-3.26, -3.25, -2.8]}}, "framework's_bonds": {"ideal": 24, "lost": 0, "new": 0}, "valence_edge": {"over_the_mean_potential_at_the_oxygen_cores_eV": 122.34, "elements'_shares": {"O": 0.99}}, "conduction_edge": {"over_the_mean_potential_at_the_oxygen_cores_eV": 124.66, "elements'_shares": {"Ti": 0.95}}}, "changes": {"from": "perovskite SrTiO₃ with 1 Ba for Sr in 4 formula units, as a (001) film at 0% biaxial strain", "1000 over the static permittivity normal to the film": {"r²SCAN+rVV10": 19.7, "PBEsol": 15.5, "LDA": 15.2, "methods_agree_on_the_sign": "yes", "note": "In r²SCAN+rVV10 this change is only an estimate, since a direction in this cell is too flat to resolve. With a force constant of 0.02 eV/Å² there, 1000 over that cell's permittivity is 23.7, but it could be from 0 to 26.7."}, "1000 over the mean static permittivity": {"r²SCAN+rVV10": 7.9, "PBEsol": 4.5, "LDA": 9.2, "methods_agree_on_the_sign": "yes"}, "the permittivity between fields of ±1 MV/cm normal to the film": {"r²SCAN+rVV10": -209.9, "PBEsol": -215.7, "LDA": -172.1, "methods_agree_on_the_sign": "yes"}, "the gap, in eV": {"r²SCAN+rVV10": -0.08, "PBEsol": -0.04, "LDA": 0.13, "HSE06": -0.06, "dielectric-dependent hybrid": -0.02, "methods_agree_on_the_sign": "no"}}, "r²SCAN+rVV10_structure": {"cell_A": [[3.846, 3.846, 0.0], [3.846, -3.846, 0.0], [0.0, 0.0, -8.039]], "fractional_positions": {"Ba": "0.0000 0.0000 0.5045", "Sr": "0.0000 0.0000 0.0087; 0.5000 0.5000 0.5107; 0.5000 0.5000 0.0083", "Ti": "0.0000 0.5000 0.7653; 0.0000 0.5000 0.2589; 0.5000 0.0000 0.7653; 0.5000 0.0000 0.2589", "O": "0.0000 0.5000 0.4910; 0.0000 0.5000 0.9940; 0.2552 0.2552 0.7478; 0.5000 0.0000 0.4910; 0.2484 0.2484 0.2388; 0.5000 0.0000 0.9940; 0.2494 0.7506 0.7486; 0.2538 0.7462 0.2396; 0.7506 0.2494 0.7486; 0.7448 0.7448 0.7478; 0.7462 0.2538 0.2396; 0.7516 0.7516 0.2388"}}, "notes_on_the_results": {"doubts": ["In r²SCAN+rVV10 a vibration that carries a dipole is so soft that the static permittivity normal to the film is uncertain by more than 20%.", "The dopants have one of several orientations to the film, the same at every strain. In the stress-free cell, PBEsol's permittivity is 383 normal to this plane, and 145 to 383 over the planes that are equivalent without dopants or distortions.", "In r²SCAN+rVV10, PBEsol and the LDA the cell is polar, so its permittivity may be a frozen ferroelectric's, and far from that at room temperature.", "In r²SCAN+rVV10 a vibration is so flat that the space group, and the directions of any tilts or polarisation, aren't settled."]}, "run_times": ["a search with the learned potential PET-MAD, 2 runs (20 atoms): 58 to 78 s each on 16 vCPUs (Intel Xeon).", "PBEsol relaxation in VASP, 5 runs (20 atoms): 207 to 316 s each on 16 vCPUs (AMD EPYC, Intel Xeon).", "PBEsol forces on displaced atoms in VASP, 9 runs (20 atoms): 606 to 1,272 s each on 16 vCPUs (AMD EPYC, Intel Xeon).", "r²SCAN+rVV10 relaxation in VASP, 3 runs (20 atoms): 962 to 1,257 s each on 16 vCPUs (AMD EPYC, Intel Xeon).", "PBEsol permittivity and Born charges by perturbation theory in VASP, 3 runs (20 atoms): 664 to 1,253 s each on 16 vCPUs (AMD EPYC, Intel Xeon).", "r²SCAN+rVV10 forces on displaced atoms in VASP, 8 runs (20 atoms): 549 to 871 s each on 16 vCPUs (AMD EPYC, Intel Xeon).", "r²SCAN+rVV10 relaxation under constant forces in VASP, 4 runs (20 atoms): 465 to 1,333 s each on 16 vCPUs (AMD EPYC, Intel Xeon).", "r²SCAN+rVV10 levels on a fine mesh in VASP (20 atoms): 365 s on 16 vCPUs (AMD EPYC).", "PBEsol relaxation under constant forces in VASP, 2 runs (20 atoms): 197 to 316 s each on 16 vCPUs (AMD EPYC).", "PBEsol levels on a fine mesh in VASP, 3 runs (20 atoms): 180 to 230 s each on 16 vCPUs (AMD EPYC).", "LDA relaxation in VASP, 2 runs (20 atoms): 291 to 547 s each on 16 vCPUs (AMD EPYC, Intel Xeon).", "LDA forces on displaced atoms in VASP, 4 runs (20 atoms): 171 to 829 s each on 16 vCPUs (AMD EPYC, Intel Xeon).", "LDA permittivity and Born charges by perturbation theory in VASP (20 atoms): 779 s on 16 vCPUs (AMD EPYC).", "LDA relaxation under constant forces in VASP, 2 runs (20 atoms): 148 to 211 s each on 16 vCPUs (AMD EPYC, Intel Xeon).", "LDA levels on a fine mesh in VASP (20 atoms): 143 s on 16 vCPUs (Intel Xeon).", "HSE06 single point in VASP, 2 runs (20 atoms): 311 to 371 s each on 32 vCPUs (AMD EPYC, Intel Xeon).", "dielectric-dependent hybrid single point in VASP (20 atoms): 359 s on 32 vCPUs (AMD EPYC)."]}